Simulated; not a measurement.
{"formula": "Ag5Zn6Al", "space_group": "Immm", "property": "optical response and colour of a metal", "method": {"name": "r²SCAN", "program": "dft", "known_error": "In our tests on 21 metals, its reflectance near 633 nm missed the measured one by 4 percentage points in the median, but by 19 to 28 in copper, TiN and AuAl₂, and in an earlier test by 38 in VN."}, "notes": ["The spectrum is that of independent particles, without local fields or spin–orbit coupling. The free electrons' damping isn't calculated, but taken as 0.1 eV. The transitions between bands are smeared by 0.1 eV, and their lifetimes, which would smooth peaks and dips, are left out.", "A reflectance is a flat surface's at normal incidence, and the colour is that of its mirror reflection in daylight. They and ε are means over polarisations. The film is free-standing and has that mean ε, and the sunlight is AM1.5G. The sphere is far smaller than the wavelength, and a value for a range is a mean over photon energy.", "r²SCAN puts the filled d bands of Ag too high, so any transitions from them begin too low, in a true metal by some tenths of an eV.", "The lowest plasmon is taken as the first energy at which ε₁ rises through zero with an ε₂ under 2, or under 5 if that zero is sharp. The strongest peak of energy loss can lie far higher. Over 8 eV ε₁ often grazes zero, so the plasmon can be many eV wide, and another zero could have counted. Its energy hasn't been tested against measurement."], "structure": {"cell": {"a": 4.061, "b": 7.471, "c": 12.219}, "sites": [["Ag", "2a", 0, 0, 0], ["Ag", "4i", 0, 0, 0.3361], ["Ag", "4j", 0.5, 0, 0.166], ["Zn", "4h", 0, 0.2493, 0.5], ["Zn", "8l", 0, 0.2503, 0.1659], ["Al", "2d", 0.5, 0, 0.5]], "relaxed_in": "r²SCAN", "starting_structure": "a calculated one from the Alexandria database"}, "values": {"unscreened_plasma_energy_of_free_electrons_eV": 8.02, "least_unscreened_plasma_energy_over_polarisations_eV": 7.45, "polarisation_of_plasmon_and_onset": "along b", "lowest_plasmon_eV": 9.99, "interband_onset_eV": null, "reflectance_percent": {"450 nm": 74, "550 nm": 75, "633 nm": 76, "650 nm": 76}, "permittivity_at_633_nm": {"ε1": -21, "ε2": 20}, "interband_ε2": {"0.5 eV": 58, "0.75 eV": 39, "1 eV": 27, "1.25 eV": 27, "1.5 eV": 25, "2 eV": 18, "3 eV": 8.5, "5 eV": 2.7}, "plasmonic_quality_−ε1/ε2_at_633_nm": 1.1, "colour_CIELAB": {"L*": 89, "a*": 1, "b*": 1, "C*": 2}, "sunlight_absorbed_by_an_opaque_piece_percent": 20, "daylight_through_a_10_nm_film_percent": 20, "width_of_hyperbolic_range_eV": 0.0, "absorption_of_a_small_sphere_in_water_um2_per_um3": {"400 to 700 nm": 11, "700 to 1350 nm": 2.5}, "mean_interband_ε2_from_800_to_2500_nm": 32}, "ground_state": {"method": "r²SCAN", "program": "dft", "energy_above_hull_meV_per_atom": 38, "magnetic_order": "none"}, "notes_on_the_results": {"notes": ["The free electrons' plasma energy is 8.02 eV (8.2 along a, 8.4 along b and 7.4 along c). The plasmon is given for light polarised along b, where the crystal conducts best. With the transitions between bands, the lowest plasmon lies at 9.99 eV, where that polarisation's ε₁ rises through zero and ε₂, with the free electrons' part, is 1.6.", "For light polarised along b, the ε₂ of the transitions between bands is already over 1 at 0.3 eV, the lowest energy that is looked at, so no onset is given. A clear window, in which it stays under 1 just above the plasmon, is looked for only where the plasmon lies under 5 eV.", "At 633 nm, depending on the polarisation, it reflects 76% along a, 78% along b and 76% along c, a contrast of 2 points.", "Between 0.5 and 5 eV, a small sphere of it in water absorbs with its most prominent peak at 4.87 eV, where its cross-section for each volume is 197 μm² per μm³ and ε is −3.4 + 2.1i for the polarisation that absorbs most. The sphere's plasmon needs ε₁ near −3.5 and a small ε₂.", "The remaining notes are on the crystal's structure and ground state.", "The crystal's relaxation began in space group C2/m with 12 atoms in the primitive cell, and ended within 0.03 Å of the higher symmetry of space group Immm."]}, "run_times": {"this_property": ["r²SCAN single point with independent-particle optics (12 atoms, 324 k-points, 162-point k-mesh for the optics, 144 bands, k·p interpolation between the k-points): 2.9 min on 4 vCPUs (Intel Xeon)."]}}